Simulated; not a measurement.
{"formula": "C20H13ClO3", "space_group": "P-1", "property": "spin–orbit splittings at the band edges", "method": {"name": "r²SCAN with spin–orbit coupling", "program": "dft", "known_error": "In our tests on 11 semiconductors with no atom heavier than tellurium, r²SCAN's split-off energies were typically 5% under the measured ones (in Carrier and Wei, arXiv:cond-mat/0403409), while its gaps are usually too narrow, and its spin splittings have had only one test against measurement (Sakano et al., arXiv:1205.3005)."}, "notes": ["The bands, and so the gap, were made self-consistent with spin–orbit coupling, with no atom moved.", "The crystal has an inversion, which with time reversal keeps every level twofold, so no band's spins are split.", "Coordinates of k are in the reciprocal axes of the conventional cell.", "The remaining notes are on the crystal's structure and ground state.", "In a crystal of molecules, the gap in r²SCAN+rVV10 was typically 35 to 45% narrower than by G₀W₀ in our tests."], "values": {"r²SCAN_gap_without_the_coupling_eV": 3.2, "r²SCAN_gap_with_the_coupling_eV": 3.2, "valence_top_at": "near k = (0, 0, 0.08)", "conduction_bottom_at": "zone-boundary point k = (0.5, −0.5, 0)", "valence_spin_splitting_meV": 0, "valence_spin_splitting_coefficient_α_eV_Å": 0, "conduction_spin_splitting_meV": 0, "conduction_spin_splitting_coefficient_α_eV_Å": 0}, "structure": {"cell": {"a": 9.039, "b": 9.703, "c": 9.666, "alpha": 96.21, "beta": 113.29, "gamma": 101.72}, "sites": [["C", "2i", 0.0398, 0.4524, 0.1627], ["C", "2i", 0.0584, 0.8377, 0.8362], ["C", "2i", 0.1031, 0.222, 0.1795], ["C", "2i", 0.122, 0.6087, 0.8579], ["C", "2i", 0.1073, 0.3629, 0.5827], ["C", "2i", 0.1246, 0.2817, 0.696], ["C", "2i", 0.1498, 0.368, 0.1775], ["C", "2i", 0.17, 0.7539, 0.8581], ["C", "2i", 0.213, 0.125, 0.182], ["C", "2i", 0.2158, 0.0574, 0.4262], ["C", "2i", 0.2397, 0.0286, 0.2927], ["C", "2i", 0.2473, 0.4567, 0.586], ["C", "2i", 0.256, 0.9718, 0.5343], ["C", "2i", 0.3029, 0.9126, 0.2682], ["C", "2i", 0.2819, 0.2933, 0.8118], ["C", "2i", 0.3186, 0.8565, 0.5092], ["C", "2i", 0.341, 0.8264, 0.3757], ["C", "2i", 0.4056, 0.4686, 0.7019], ["C", "2i", 0.4224, 0.3858, 0.8141], ["C", "2i", 0.4485, 0.4328, 0.301], ["H", "2i", -0.0154, 0.3528, 0.492], ["H", "2i", 0.015, 0.2095, 0.694], ["H", "2i", 0.0816, 0.566, 0.1658], ["H", "2i", 0.0984, 0.9511, 0.8375], ["H", "2i", 0.1716, 0.1495, 0.4476], ["H", "2i", 0.2092, 0.5438, 0.8729], ["H", "2i", 0.2364, 0.5205, 0.4988], ["H", "2i", 0.2418, 0.9965, 0.6398], ["H", "2i", 0.3251, 0.8944, 0.1663], ["H", "2i", 0.2949, 0.2316, 0.9009], ["H", "2i", 0.354, 0.7917, 0.595], ["H", "2i", 0.3934, 0.7383, 0.3594], ["H", "2i", 0.455, 0.606, 0.0968], ["O", "2i", 0.2743, 0.1246, 0.0896], ["O", "2i", 0.3028, 0.4384, 0.185], ["O", "2i", 0.4526, 0.3576, 0.3933], ["Cl", "2i", 0.3739, 0.8306, 0.8885]], "relaxed_in": "r²SCAN+rVV10", "starting_structure": "a measured one from the Crystallography Open Database"}, "ground_state": {"method": "r²SCAN+rVV10", "program": "dft", "energy_above_hull_meV_per_atom": 232, "magnetic_order": "none"}, "notes_on_the_results": {"notes": ["Without the coupling, neither edge is a threefold level that lies clear of the other bands, so no split-off energy is given.", "The remaining notes are on the crystal's structure and ground state.", "Its volume ends 7% smaller than in the measured structure from which it began. The calculation leaves out thermal and zero-point expansion."]}, "run_times": {"this_property": ["r²SCAN single point, 2 runs (74 atoms): 14 s (12 k-points) and 36 s (60 k-points) on 16 vCPUs (Intel Xeon).", "r²SCAN single point with band energies, 2 runs (74 atoms, 12 k-points): 14 s (bands at 38 k-points) and 25 s (bands at 68 k-points) on 16 vCPUs (AMD EPYC).", "r²SCAN+SOC single point with band energies (74 atoms, 12 k-points, with a search for the band edges over many further k-points): 84 s on 16 vCPUs (Intel Xeon).", "Together these used 46 vCPU-minutes."]}}